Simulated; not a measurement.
{"film": "CuAl2", "face": "θ-CuAl₂(001)", "precursor": "[CuI]3", "co_reactants": ["AlCl3", "H2"], "about": "A calculated cycle of thermal atomic layer deposition (ALD), in growth on one face of the film itself, so it says nothing of nucleation on another material. Its values are calculated, and use a measurement only where they say so. The precursor and the process may never have been tried, and volatility wasn't calculated. * marks an adsorbed species, (g) a gas and (s) a solid. Formulas show which atoms are joined, and no multiple bonds.", "caveat": "In rev-vdW-DF2's tests of this slab with Cl, CO and an adatom, a finer k-mesh than the energies' moved an energy of adsorption by up to 0.07 eV (5.8%), a wider cell (where the site was the same) by 0.02 eV (1.8%), and more held layers by 0.10 eV (8.0%), where the percentages are of those energies' mean size. The film is taken to be this form of the crystal, though it may grow in another, or be amorphous.", "series": ["Thermal ALD on θ-CuAl₂(001) with AlCl3 and then H2, in which the metal's precursor changes", "Thermal ALD on θ-CuAl₂(001) from [CuI]3, in which the co-reactant changes", "Thermal ALD from [CuI]3 and AlCl3 and then H2, in which the film or its face changes"], "conditions": "[CuI]3 at 10 Pa for 2 s, then AlCl3 at 100 Pa for 10 s, then H2 at 100 Pa for 10 s, each followed by 5 s in vacuum. Single CuI units are in equilibrium with larger molecules, which are taken to land as such units with no barrier. Single AlCl3 units are in equilibrium with larger molecules, which are taken to land as such units with no barrier.", "method": {"slab": "The slab was cut from the crystal at rev-vdW-DF2's lattice (a = 6.044, c = 4.870 Å), and is 7.1 Å thick, with its lowest 55% of atoms held and Al outermost. In rev-vdW-DF2 it had the lowest surface energy of 29 endings of 9 low-index faces that aren't polar, each in its smallest cell, at chemical potentials midway between those of the film's equilibria with its two neighbouring solids.", "dft": "Plane-wave PAW DFT in our DFT code. Each adsorbed fragment and each step was calculated alone on a slab about 11 to 14 Å wide. Learned potentials proposed poses and paths, and rev-vdW-DF2 gave the structures and the adsorbates' harmonic vibrations. r²SCAN+rVV10, optB88-vdW and RPBE are single points on those. optB88-vdW is close kin to rev-vdW-DF2, so their agreement shows little. RPBE has no dispersion, and can leave a molecule unbound on those structures, which acts as a false barrier to its landing, so its kinetics means little for bulky precursors.", "network": "The steps were listed by rule: the loss of each ligand, the scissions of small fragments, chosen transfers of H and of ligands, and the ways to volatile products. A step outside that list may be faster. A metal complex or silane that any of our cycles doses is taken only in the pose in which it lands, even where a step makes it on the face. Some have a form that is lower by 0.2 to about 2 eV, so such a step can be far too slow. The co-reactant by itself runs on all this cycle's steps, which depend on the precursor's ligands, so its own deposit, and whether growth counts as self-limited, can differ greatly between cycles on one face.", "rates": "Harmonic transition-state theory, on the adsorbates' own modes less a saddle's lowest, with those under 50 cm⁻¹ raised to that, and ideal gases with their full entropy. There's no tunnelling, and equivalent paths count once. Diffusion and a molecule's landing in its adsorbed state are assumed to have no barrier. An atom joins or leaves a solid, with no barrier, as a bare adatom. On a flat face a lone one usually lies well above the solid, so the last ligand may leave more easily at a real step or island. A metal atom can also do so with one of the face's O, as at a kink, and in a further run with one halogen. Either can give etching, which may or may not be real. Where DFT's layers of a compound film's own elements, or of Al or Zn, gather into islands, atoms also pass straight between those and the solids, which can speed etching as well as growth, though a step's values are a lone adatom's. Other atoms first have to leave theirs.", "simulation": "Our own mean-field rate equations, with 15 sites a nm² and nothing fitted to measurements, ran from the clean face for up to 100 cycles. Residues can go on building up for thousands, so even a growth that isn't marked as still changing may later fall, or stop. By-products never return, one with a metal, Si or B but no C or H leaves no faster than its vapour pressure in that functional allows (where it isn't also a reactant, and the calculated solids and 100 Pa of O2 can make it up; RPBE's is often many powers of ten above the others', and can give false etching), and the face keeps its structure. In a cycle, residues stay on top and block the face, and a solid that their chemical potentials favour is only noted. The precursor was also run by itself, on the steps that all its cycles on this face share, and once more with its metal's carbides, nitrides, oxides and phosphides free to grow and one atomic layer of the film within reach. Any carbon of its own can also become graphite, with no barrier, in a third such run, and in no other. In those three its own O, and its N except on a nitride, are crowded as its other fragments are. No other solid has a surface of its own, so the model can miss the growth of an oxide that ends a real window. The cycles ended sooner only where they repeated exactly, or were very slow to integrate. Any others are marked as still changing if their deposit varied by over 5% plus 0.005 atoms a nm² in the last 30, unless they swing. A swing's mean can depend on the time steps. The metal and each calculated compound of the film's two elements can grow, with no barrier to nucleation or to mixing, though a bare metal atom reaches a compound only through its pure solid, and one atomic layer of the earlier film can react in each cycle, or in the whole of a reactant's run by itself. Many windows rest on that depth. Bare foreign adatoms that are under 1e-20 a site name no solid, unless the face also holds islands of them, or bare carbon chains.", "crowding": "A fragment's binding weakens as in DFT's layers of it, or of one with the same two or more atoms other than H, and steeply beyond the densest, which a small cell can make too sharp for a large ligand. Any other, and NH3, is raised by the layer's spreading pressure times its van der Waals footprint, and if it's volatile by at most its binding. Any attraction in DFT's layers is left out, unless single atoms gather into islands. A gas with a calculated vapour pressure counts as volatile above 1e-4 Pa, a sharp switch that can itself start or stop the growth. Only this cycle's own layers lend their curves, so another cycle on this face may crowd the same fragment differently. A molecule that may lie on top of the layer takes almost no room, so one that evaporates slowly can pile up past a layer. A metal complex's saddle is raised as its reactants are, and any other by the mean of its two sides. There are no hydrogen bonds between unlike species, so NH3 and H2O are hindered too much. In 5678 of our rev-vdW-DF2 calculations of a fragment or a saddle in a layer of another, made after this rule was chosen, the mean rise was 0.52 eV, and 0.80 eV by this rule, whose mean error was 0.50 eV (77% of the rises' mean size). 40% of those layers were of O, CO, Cl or F, and 75% on pure metals. A full layer can jam, since a step's products need their whole size in it, which can give a false lack of growth. Growth can be very sensitive to those sizes: making one residue 7% smaller cut one cycle's a hundredfold, and giving fragments that differ only in H their own sizes, in place of one, moved some onsets by over 200 K, in several functionals alike. The model also assumes that H crowds only H, that bare metal atoms crowd only each other, that a co-reactant's own O, N, halogen, Si, B, Al or Zn species crowd only each other (but for O beside a halide or oxide precursor), and that all the rest crowd each other. In DFT's layers those groups do crowd each other. The assumption stands in for a real layer's defects and for reactions on top of it, so the groups' amounts can add up to more than a real face holds. One further run has a single group."}, "checks_against_measurements": ["This model missed our pass mark against published processes (70% of each outcome right, and temperatures within 50 K, better than guessing their median and 75% in order). So did an earlier version, whose cases guided its changes. It ran at its own doses, on flat faces, and is fitted to no case, but wasn't built blind to any. Growth counted, self-limited or not, at any temperature that the paper tried, unless one foreign solid stayed favoured. The figures are rev-vdW-DF2's. Its new cases are too few for a pass. Of 6 processes that grew the metal, it grew it in 3, but all of those are just old cases with one more dose. In 6 that grew an oxide or a nitride, it grew no metal, but nothing else either. For 7 precursors, its temperatures of decomposition were a mean 219 K from the published ones (42% of the absolute temperature; +162 K with its sign), or 120 K (23%; +40 K) if their carbon can become graphite, against 85 K for guessing their median. Many of the published ones are only upper bounds, and one is disputed. On the old cases, which are no test of the changes, it grew the metal in 19 of the 24 that did (RPBE in 4, and rev-vdW-DF2 in 2 if every adsorbate crowds every other), and wrongly in 3 of the 11 that didn't. It was off by 78 K (16%; +58 K) in 18 lowest reported temperatures of growth, against 47 K for guessing, and by 267 K (50%; +255 K) in 8 of decomposition, or 126 K (24%; +37 K) with graphite, against 86 K. Temperatures outside 50 to 650 °C count as those ends, and without graphite 9 of the 15 precursors didn't decompose below 650 °C. Most of the processes that grew the metal burn the ligands of Ru, Rh or Ir, and none confirms the model's growth from a chloride, or of a silicide or an aluminide.", "Against the tabulated enthalpies of 26 whole reactions of 12 precursors (halides, carbonyls and RuO₄), for each molecule of precursor, the mean absolute error was 1.57 eV (47% of the mean size) in rev-vdW-DF2, 1.59 (47%) in r²SCAN+rVV10, 1.94 (57%) in optB88-vdW and 1.76 (52%) in RPBE. Every one was too far uphill in every method, so the methods' spread doesn't show this error. VASP repeated three of them in all but RPBE, and was a further 0.05 to 0.36 eV uphill (2% to 13% of the error). In rev-vdW-DF2, 93 differences between them of over 0.3 eV (5.1 on average) were 15% off, and 95% had the right sign. So rev-vdW-DF2 missed our pass mark (0.5 eV and 15%). For 3 that burn two precursors' ligands, the mean absolute error was 5.53 eV (8.9% of the mean size) in rev-vdW-DF2, 4.46 (7.1%) in r²SCAN+rVV10, 5.67 (9.1%) in optB88-vdW and 4.88 (7.8%) in RPBE. So rev-vdW-DF2 missed our pass mark (the same).", "Against 15 barriers of small molecules on Ru, Rh, Ir and NiAl, derived from measurements (three are those of functionals that match molecular beams, one of them RPBE), the mean absolute error was 0.41 eV (46% of the mean size) in rev-vdW-DF2, 0.50 (55%) in r²SCAN+rVV10, 0.35 (39%) in optB88-vdW and 0.16 (18%) in RPBE. On average rev-vdW-DF2 put the 7 from the gas 0.56 eV (77%) too low, the 5 splittings on the surface 0.29 eV (31%) too low and the 3 recombinations 0.28 eV (22%) too high. In rev-vdW-DF2, 29 differences between them of over 0.2 eV (0.87 on average) were 58% off, and 86% had the right sign. So rev-vdW-DF2 missed our pass mark (0.2 eV and 25%, with differences under 50% off and 85% right in sign). RPBE met it. Trends between faces are barely tested. No measured case had a halogen, a precursor or a large ligand, or was on Mo or a silicide.", "Against 9 binding energies of H, O and small molecules on Ru, Rh and Ir, derived from measurements, the mean absolute error was 0.33 eV (29% of the mean size) in rev-vdW-DF2, 0.49 (43%) in r²SCAN+rVV10, 0.33 (29%) in optB88-vdW and 0.29 (25%) in RPBE. In rev-vdW-DF2, all of them were too strong. RPBE's error is mostly that of NH₃ and two alkanes, which it binds too weakly or not at all. In rev-vdW-DF2, 7 differences between them of over 0.2 eV (0.61 on average) were 25% off, and 100% had the right sign. So rev-vdW-DF2 missed our pass mark (0.2 eV and 25%, with differences under 50% off and 85% right in sign). Trends between faces are barely tested. No measured case had a halogen, a precursor or a large ligand, or was on Mo or a compound."], "this_network": {"fragments": 31, "steps": {"with a saddle": 35, "with no saddle on their lowest proposed path": 2, "with an estimated top": 3, "dropped, since a fragment of theirs falls apart by itself": 2, "left out for want of a value": 1}, "layers": 6, "left_out": ["AlI* + H* → Al* + HI*"]}, "how_steps_are_given": "Each functional's list is the reaction energy and the barrier (electronic, in eV), and log10 of the rate constant per second at 200, 300 and 400 °C. All are for the bare face, and count from reactants that lie apart, so crowding changes them. A rate is the constant times each reactant's coverage, and a landing's is for one site at its dose's pressure. The bonds and the prefactor are rev-vdW-DF2's, and the prefactor goes with the electronic barrier at 300 °C. The lists of fastest steps rank only scissions, chosen transfers and desorption, and not additions or most other reverse steps, which may be faster.", "cycle": {"simulation": "rev-vdW-DF2's at 125 °C", "outcome": "unlimited growth, off the film's composition", "its last cycle's balance for each Cu atom, to two figures, without traces but with side reactions, which an endless supply of gas can make huge": "0.33 [CuI]3(g) → Cu(s) + 0.5 I2(g)", "doubt": "For its gases to leave at 125 °C, the model's crowding has to weaken their binding: I2's by at least 2.1 eV. On a real face they may stay, or react in another way.", "route": "One closed route along that cycle's net flows, for one unit of Cu. Others run beside it, so its net reaction needn't be the balance. On balance this route takes up no AlCl3 and H2.", "net": {"reaction": "1/3 [CuI]3(g) → Cu(s) + 1/2 I2(g)", "electronic energy, and free energy at 200, 300 and 400 °C with each gas at 1 bar, in eV": {"rev-vdW-DF2": [0.11, 0.09, 0.09, 0.09], "r²SCAN+rVV10": [0.06, 0.04, 0.04, 0.04], "optB88-vdW": [0.14, 0.12, 0.12, 0.12], "RPBE": [0.4, 0.38, 0.37, 0.37]}, "agreement": "The functionals agree on the sign at 300 °C, where they differ by up to 0.33 eV, or 213% of its mean size.", "by_other_methods": {"about": "Enthalpy at 298 K, partly from measurement. The gases and the solid's free atoms are in each method, in Gaussians, with rev-vdW-DF2's vibrations. The atoms condense by their elements' measured enthalpies of sublimation (CRC Handbook, 2000), and a compound forms from its elements in rev-vdW-DF2. It has no spin–orbit coupling, whose lowering of a heavy atom would put deposition further downhill. No rate or simulation uses it. Against the tabulated enthalpies of 12 reductions of gaseous halides and oxides by H₂, the mean absolute error was 0.46 eV (20% of the mean size) in ωB97M-V, 0.55 (23%) in ωB97M(2) and 0.35 (15%) in CCSD(T). So ωB97M-V missed our pass mark (0.5 eV and 15%). On the 26 reactions by which the slabs' methods were checked, the mean absolute error was 0.72 eV (21% of the mean size) in ωB97M-V, 0.85 (25%) in ωB97M(2) and 0.32 (9.4%) in CCSD(T). On the 3 that burn ligands, the mean absolute error was 1.68 eV (2.7% of the mean size) in ωB97M-V, 1.68 (2.7%) in ωB97M(2) and 0.32 (2.1%) in CCSD(T) (on the 1 that gave a value). No scored case had Rh or Ir.", "enthalpy_at_25_°C_eV": {"CCSD(T)": 0.59, "ωB97M-V": 0.39, "ωB97M(2)": 0.63}}}, "doses": [{"dose": "[CuI]3", "sum": "1/3 [CuI]3(g) → Cu(s) + 1/2 I2(g)", "steps": [{"step": "[CuI]3(g) → 3 CuI*", "times": "1/3", "rev-vdW-DF2": [-4.29, 0.0, 3.5, 3.5, 3.5], "r²SCAN+rVV10": [-4.46, 0.0, 3.5, 3.5, 3.4], "optB88-vdW": [-4.29, 0.0, 3.5, 3.5, 3.4], "RPBE": [-3.03, 0.0, 3.5, 3.5, 3.5]}, {"step": "CuI* → Cu* + I*", "rev-vdW-DF2": [0.22, 0.31, 8.7, 9.3, 9.7], "r²SCAN+rVV10": [0.01, 0.12, 10.7, 11.0, 11.1], "optB88-vdW": [0.21, 0.28, 9.0, 9.5, 9.9], "RPBE": [0.34, 0.42, 7.5, 8.3, 8.9], "bonds_at_the_saddle": "Cu–I 3.01 Å", "log10_prefactor": 12.0}, {"step": "2 I* → I2(g)", "times": "1/2", "note": "No minimum was found for I2*, whose pieces stand for it.", "rev-vdW-DF2": [3.45, 3.45, -20.8, -14.6, -10.2], "r²SCAN+rVV10": [3.87, 3.87, -25.3, -18.3, -13.3], "optB88-vdW": [3.46, 3.46, -20.9, -14.6, -10.3], "RPBE": [2.77, 2.77, -13.6, -8.6, -5.1], "log10_prefactor": 15.8}, {"step": "Cu* → Cu(s)", "reaction_energy_eV": {"rev-vdW-DF2": -0.4, "r²SCAN+rVV10": -0.4, "optB88-vdW": -0.36, "RPBE": -0.32}}]}]}, "competing_reactions": {"fastest_steps_of_each_reactant_and_ligand": {"CuI*": [{"step": "CuI* → Cu* + I*", "values": "as above"}, {"step": "CuI* + Al* → AlI* + Cu*", "note": "Its top is the highest of several saddles.", "rev-vdW-DF2": [0.44, 0.44, 8.2, 9.1, 9.7], "r²SCAN+rVV10": [0.37, 0.37, 9.0, 9.7, 10.1], "optB88-vdW": [0.41, 0.41, 8.5, 9.4, 10.0], "RPBE": [0.55, 0.55, 7.1, 8.2, 8.9], "bonds_at_the_saddle": "Cu–I 2.50 Å, I–Al 3.18 Å", "log10_prefactor": 13.0}, {"step": "AlCl2* + CuI* → AlCl2I* + Cu*", "note": "Its top is the highest of several saddles.", "rev-vdW-DF2": [0.18, 0.56, 6.2, 7.2, 8.0], "r²SCAN+rVV10": [0.14, 0.68, 5.0, 6.2, 7.1], "optB88-vdW": [0.17, 0.57, 6.0, 7.1, 7.8], "RPBE": [0.29, 0.67, 5.0, 6.3, 7.1], "bonds_at_the_saddle": "Cu–I 3.60 Å, Al–I 2.58 Å", "log10_prefactor": 12.2}, {"step": "CuI* → CuI(g)", "rev-vdW-DF2": [3.19, 3.19, -17.3, -11.5, -7.5], "r²SCAN+rVV10": [3.51, 3.51, -20.7, -14.3, -9.9], "optB88-vdW": [3.18, 3.18, -17.2, -11.5, -7.5], "RPBE": [2.55, 2.55, -10.5, -5.9, -2.7], "log10_prefactor": 16.5}], "AlCl3*": [{"step": "AlCl3* → AlCl2* + Cl*", "rev-vdW-DF2": [0.07, 0.28, 10.0, 10.5, 10.9], "r²SCAN+rVV10": [0.07, 0.33, 9.4, 10.0, 10.5], "optB88-vdW": [0.01, 0.28, 10.0, 10.5, 10.8], "RPBE": [0.0, 0.26, 10.2, 10.7, 11.0], "bonds_at_the_saddle": "Al–Cl 3.22 Å", "log10_prefactor": 13.0}, {"step": "AlCl3* + CuI* → AlCl3I* + Cu*", "rev-vdW-DF2": [0.39, 0.77, 3.8, 5.3, 6.3], "r²SCAN+rVV10": [0.24, 0.68, 4.8, 6.0, 6.9], "optB88-vdW": [0.37, 0.77, 3.8, 5.3, 6.3], "RPBE": [0.62, 0.97, 1.7, 3.5, 4.8], "bonds_at_the_saddle": "Cu–I 3.31 Å, Al–I 3.09 Å", "log10_prefactor": 12.0}, {"step": "AlCl3* → AlCl3(g)", "rev-vdW-DF2": [1.83, 1.83, -2.4, 0.8, 3.0], "r²SCAN+rVV10": [1.8, 1.8, -2.2, 1.0, 3.2], "optB88-vdW": [1.92, 1.92, -3.5, -0.1, 2.3], "RPBE": [1.13, 1.13, 5.0, 6.9, 8.2], "log10_prefactor": 16.9}], "H2*": [{"step": "H2* → H2(g)", "rev-vdW-DF2": [0.05, 0.05, 11.3, 11.2, 11.2], "r²SCAN+rVV10": [0.05, 0.05, 11.3, 11.3, 11.2], "optB88-vdW": [0.06, 0.06, 11.2, 11.1, 11.1], "RPBE": [-0.01, 0.0, 12.0, 11.8, 11.6], "log10_prefactor": 11.7}, {"step": "H2* → 2 H*", "rev-vdW-DF2": [-0.13, 0.63, 3.9, 4.9, 5.5], "r²SCAN+rVV10": [-0.1, 0.56, 4.7, 5.5, 6.0], "optB88-vdW": [-0.22, 0.68, 3.5, 4.5, 5.2], "RPBE": [-0.07, 0.73, 2.8, 4.0, 4.7], "bonds_at_the_saddle": "H–H 1.10 Å", "log10_prefactor": 10.4}, {"step": "H2* + I* → HI* + H*", "note": "Its top isn't a converged saddle, but is held where a learned potential's was.", "rev-vdW-DF2": [1.34, 1.36, -3.6, -1.2, 0.5], "r²SCAN+rVV10": [1.55, 1.56, -5.8, -3.0, -1.1], "optB88-vdW": [1.31, 1.32, -3.2, -0.9, 0.7], "RPBE": [1.31, 1.31, -3.1, -0.7, 0.9], "log10_prefactor": 10.7}]}, "the_precursor_alone": {"about": "One dose and purge of the precursor on the clean face at 400 °C, in rev-vdW-DF2's simulation.", "gases_given_off_less_taken_up_per_nm2": {"I2(g)": 3800, "[CuI]3(g)": -2600, "AlI3(g)": 10, "I(g)": 2.8, "[CuI]2(g)": -0.62, "[CuI]4(g)": -0.51, "CuI(g)": -0.5}, "left_on_each_nm2": {"Cu*": 7.0, "I*": 6.0}, "doubt": "For its gases to leave at 400 °C, the model's crowding has to weaken their binding: I2's by at least 1.2 eV. On a real face they may stay, or react in another way.", "one_of_its_routes": "[CuI]3(g) → 3 Cu(s) + 3/2 I2(g)", "steps": [{"step": "[CuI]3(g) → 3 CuI*", "values": "as above"}, {"step": "CuI* → Cu* + I*", "times": "3", "values": "as above"}, {"step": "2 I* → I2(g)", "times": "3/2", "values": "as above"}, {"step": "Cu* → Cu(s)", "times": "3", "values": "as above"}]}, "by_thermodynamics": {"about": "Each reactant's most favourable overall reaction by itself or with the film, whatever its rate, among the calculated solids and this network's gases, by rev-vdW-DF2's free energy at 300 °C.", "[CuI]3": {"reaction": "4 CuAl2(s) + [CuI]3(g) → AlI3(s) + 7 CuAl(s)", "electronic energy, and free energy at 200, 300 and 400 °C with each gas at 1 bar, in eV": {"rev-vdW-DF2": [-4.59, -3.45, -3.22, -3.0], "r²SCAN+rVV10": [-5.38, -4.24, -4.02, -3.8], "optB88-vdW": [-4.88, -3.74, -3.52, -3.29], "RPBE": [-2.66, -1.52, -1.29, -1.07]}, "agreement": "The functionals agree on the sign at 300 °C, where they differ by up to 2.73 eV, or 91% of its mean size."}, "AlCl3": {"reaction": "AlCl3(g) → 1/2 [AlCl3]2(g)", "electronic energy, and free energy at 200, 300 and 400 °C with each gas at 1 bar, in eV": {"rev-vdW-DF2": [-0.63, -0.22, -0.14, -0.06], "r²SCAN+rVV10": [-0.72, -0.3, -0.23, -0.15], "optB88-vdW": [-0.65, -0.24, -0.16, -0.08], "RPBE": [-0.46, -0.05, 0.03, 0.11]}, "agreement": "The functionals disagree on the sign at 300 °C, where they differ by up to 0.26 eV, or 186% of its mean size."}, "H2": "none"}, "decomposition_in_the_gas": {"method": "Single points in Gaussian bases in our DFT code, on PBE0-D3(BJ) structures, for the single steps that a search with the learned potential OrbMol-v2 found likeliest. Saddles have transition-state theory's rates, and bonds that break without one a ceiling, from rejoining at every collision. The rates are for 10 Pa of the vapour in 100 Pa of N2, and are forward ones alone, so less is lost where the products rejoin. Surfaces, chains and routes of several steps aren't counted, and can be far faster. Against 5 measured rates of silanes' and aluminium alkyls' eliminations at high pressure, the rates were off by a mean factor of 18.1 in ωB97M-V, 19.8 in PBE0-D3(BJ) and 86.0 in r²SCAN-D4. As free-energy barriers, in ωB97M-V, 8 differences between them of over 0.2 eV (0.68 on average) were 29% off, and 100% had the right sign. So ωB97M-V missed our pass mark (tenfold, with differences under 50% off and 85% right in sign). No transition metal's rate was checked, nor the slowing at low pressure. These rates aren't in the simulation.", "[CuI]3": {"fastest_at_400_°C": "CuI → Cu + I", "doubts": ["These are the rates of the route through single CuI alone, and neither the vapour's rate nor a ceiling on it: at 300 °C it's mostly oligomers, which may decompose far faster by themselves."], "log10 of the calculated channels' forward rate per second at 200, 300 and 400 °C": {"ωB97M-V": [-33.1, -24.8, -18.9], "PBE0-D3(BJ)": [-33.4, -25.0, -19.1], "r²SCAN-D4": [-36.4, -27.5, -21.3], "ωB97M(2)": [-36.5, -27.6, -21.3]}, "notes_on_the_results": {"doubts": ["The splitting of Cu2I2 or Cu3I3 or Cu4I4 isn't counted as decomposition. In ωB97M-V, under 0.1% of the formula units in 10 Pa are single CuI at 100 °C, and under 0.1% at 400 °C. The total lacks their reactions with each other, and the oligomers' own channels."]}}, "AlCl3": {"fastest_at_400_°C": "AlCl3 → AlCl2 + Cl", "log10 of a ceiling on the calculated channels' forward rate per second at 200, 300 and 400 °C": {"ωB97M-V": [-40.4, -30.4, -24.0], "PBE0-D3(BJ)": [-38.6, -28.8, -22.6], "r²SCAN-D4": [-38.8, -29.1, -22.9], "ωB97M(2)": [-39.3, -29.6, -23.4], "CCSD(T)": [-39.3, -29.6, -23.4]}, "notes_on_the_results": {"doubts": ["The splitting of Al2Cl6 isn't counted as decomposition. In ωB97M-V, 0.134% of the formula units in 10 Pa are single AlCl3 at 100 °C, and 99.8% at 400 °C. The total lacks their reactions with each other, and the oligomers' own channels."]}}, "H2": {"fastest_at_400_°C": "H2 → 2 H", "log10 of a ceiling on the calculated channels' forward rate per second at 200, 300 and 400 °C": {"ωB97M-V": [-39.8, -31.6, -25.8], "PBE0-D3(BJ)": [-38.0, -30.1, -24.5], "r²SCAN-D4": [-39.4, -31.3, -25.6], "ωB97M(2)": [-39.8, -31.6, -25.8], "CCSD(T)": [-40.2, -31.9, -26.1]}}}}, "simulated_growth": {"about": "Simulated every 25 °C. Growth is the metal's atoms a nm² in the last cycle, and counts from 0.15. It's unlimited, as in chemical vapour deposition, if it's over 30 or if a dose of the precursor by itself still deposits over a quarter as much after 200 to 1,900 s of it, on the shared steps, which lack any traps or routes that this cycle's add. That deposit may then still be changing, by tenfold or more. What one reactant deposits otherwise is named at about that share, and etching is a net loss of the metal. Such rates assume an endless supply of gas. Self-limited growth needn't be saturated, since the cycle may clear the residues that stop a reactant by itself. A window is where growth is self-limited, the metal's share of the deposit is within 9 at.% of the film's, the precursor doesn't go on depositing with its residues, and no foreign solid is named. One is named only if it's favoured at the end of every dose (in unlimited growth, of the precursor's), among the elements and the incomplete set of compounds, nearly all binary, that were calculated. The face also has to hold over one atom a nm² of each of its foreign elements, even if only in whole ligands, so a solid may be favoured within a window too. Of several, the one that gains most for each of its atoms is named, though another may be more stable. All four functionals put every checked deposition from a halide, a carbonyl or RuO4 too far uphill, by about half of its enthalpy's mean size, so a lack of growth, or etching, may be false even where they agree.", "doubt": "For this halide the functionals may err downhill. rev-vdW-DF2's enthalpy of 1/4 [CuI]4(g) → Cu(s) + 1/2 I2(g) at 25 °C is 0.16 eV, 62% under ωB97M-V's 0.42 (which uses the metal's measured sublimation), and optB88-vdW's is near it. So their growth, above all by the precursor alone, may be false or begin too cold. Any metal from the precursor by itself grows at this compound face's rates, though it would soon cover the face, so such growth may be false. In rev-vdW-DF2 CuI's dose is over 10,000 times its vapour pressure at 50 to 175 °C, so it would probably just condense there. The model doesn't let it, so any growth there may be false. Near or below the simulated amounts of Cu*, Cl* and I*, DFT's layers rebuild the face or react, so their saturation is unsure, and a real face may go on reacting.", "rev-vdW-DF2": {"outcomes": {"50 to 100 °C": "no growth of CuAl2", "125 to 650 °C": "unlimited growth, off the film's composition"}, "°C": [100, 150, 200, 250, 300, 350, 400], "Cu in a cycle": [0.049, 1.1, 14, 110, 550, 2300, 7600], "Al in a cycle": [0, 0, 0, 0, 0, 0, 0], "Cu from the precursor alone": [0.047, 1.1, 14, 100, 550, 2300, 7600], "at_100_°C_where_the_cycles_give_no_growth": {"left_on_each_nm2": {"Cl*": 9.6, "I*": 6.2, "Cu*": 5.3}, "most_limiting_step": "2 I* → I2(g), in the dose and purge of [CuI]3. Its barrier on the bare face is 3.45 eV. Made ten times faster both ways, it raises the growth a few cycles later from 0.049 to 0.21, the most of 2 tried that pile up no residue. Over the last 20 of 200 more cycles the mean growth is 0.21 with that haste, and 0.049 without."}}, "r²SCAN+rVV10": {"outcomes": {"50 to 200 °C": "no growth of CuAl2", "225 to 650 °C": "unlimited growth, off the film's composition"}, "°C": [100, 150, 200, 250, 300, 350, 400], "Cu in a cycle": [0, 0.0098, 0.13, 0.67, 4.3, 25, 110], "Al in a cycle": [0, 0, 0, 0, 0, 0, 0], "Cu from the precursor alone": [0, 0, 0.066, 0.58, 4.1, 24, 110], "still_changing_in_the_last_cycle": "125 °C", "earlier_cycles_that_did_grow_where_the_last_doesn't,_if_ten_or_more": {"100 °C": 10, "125 °C": 12}, "at_200_°C_where_the_cycles_give_no_growth": {"left_on_each_nm2": {"Cl*": 9.6, "I*": 6.0, "Cu*": 1.9}, "most_limiting_step": "2 I* → I2(g), in the dose and purge of [CuI]3. Its barrier on the bare face is 3.87 eV. Made ten times faster both ways, it raises the growth a few cycles later from 0.13 to 0.3, the most of 7 tried that pile up no residue. Over the last 20 of 200 more cycles the mean growth is 0.3 with that haste, and 0.13 without."}}, "optB88-vdW": {"outcomes": {"50 °C": "no growth of CuAl2, with solid CuI favoured", "75 to 100 °C": "no growth of CuAl2", "125 to 150 °C": "unlimited growth, off the film's composition, with solid CuI favoured", "175 to 650 °C": "unlimited growth, off the film's composition"}, "°C": [100, 150, 200, 250, 300, 350, 400], "Cu in a cycle": [0.049, 1.1, 14, 110, 560, 2300, 7700], "Al in a cycle": [0, 0, 0, 0, 0, 0, 0], "Cu from the precursor alone": [0.048, 1.1, 14, 110, 560, 2300, 7700], "earlier_cycles_that_did_grow_where_the_last_doesn't,_if_ten_or_more": {"75 °C": 12}, "at_100_°C_where_the_cycles_give_no_growth": {"left_on_each_nm2": {"Cl*": 9.6, "Cu*": 8.7, "I*": 6.2, "H*": 0.058}, "most_limiting_step": "2 I* → I2(g), in the dose and purge of [CuI]3. Its barrier on the bare face is 3.46 eV. Made ten times faster both ways, it raises the growth a few cycles later from 0.049 to 0.22, the most of 2 tried that pile up no residue. Over the last 20 of 200 more cycles the mean growth is 0.22 with that haste, and 0.049 without."}}, "RPBE": {"outcomes": {"50 to 200 °C": "no growth of CuAl2", "225 to 650 °C": "unlimited growth, off the film's composition"}, "°C": [100, 150, 200, 250, 300, 350, 400], "Cu in a cycle": [0, 0.01, 0.074, 0.42, 1.8, 6.4, 19], "Al in a cycle": [0, 0, 0, 0, 0, 0, 0], "Cu from the precursor alone": [0, 0.0066, 0.061, 0.38, 1.6, 5.8, 17], "at_200_°C_where_the_cycles_give_no_growth": {"left_on_each_nm2": {"Cu*": 11, "Cl*": 5.5, "CuI*": 3.1, "I*": 1.1}, "most_limiting_step": "2 I* → I2(g), in the dose and purge of [CuI]3. Its barrier on the bare face is 2.77 eV. Made ten times faster both ways, it raises the growth a few cycles later from 0.074 to 0.63, the most of 7 tried that pile up no residue. Over the last 20 of 200 more cycles the mean growth is 0.63 with that haste, and 0.074 without."}}, "rev-vdW-DF2, if every adsorbate crowds every other": {"50 to 250 °C": "no growth of CuAl2", "275 to 650 °C": "unlimited growth, off the film's composition"}, "rev-vdW-DF2, if a metal atom can join or leave the film with one halogen, as at a kink": {"50 to 100 °C": "no growth of CuAl2", "125 to 650 °C": "unlimited growth, off the film's composition"}}, "one_simulated_cycle": {"about": "Cycle 23 of rev-vdW-DF2's simulation at 125 °C, on each nm². Only the largest amounts are given.", "doses": [{"dose": "[CuI]3", "gases_given_off_less_taken_up": {"I2(g)": 0.12, "[CuI]3(g)": -0.084}, "left_after_its_purge": {"Cl*": 9.6, "I*": 6.2, "Cu*": 5.5}, "change_in_solids": {"Cu(s)": 0.25}}, {"dose": "AlCl3", "gases_given_off_less_taken_up": {}, "left_after_its_purge": {"Cl*": 9.6, "I*": 6.2, "Cu*": 5.5}, "change_in_solids": {}}, {"dose": "H2", "gases_given_off_less_taken_up": {}, "left_after_its_purge": {"Cl*": 9.6, "I*": 6.2, "Cu*": 5.5}, "change_in_solids": {}}]}, "simulated_window_up_to_400_°C": {"rev-vdW-DF2": "none", "r²SCAN+rVV10": "none", "optB88-vdW": "none", "RPBE": "none", "agreement": "No functional has one.", "rev-vdW-DF2, if every adsorbate crowds every other": "none", "rev-vdW-DF2, if the steps whose tops weren't found have no barrier": "none", "rev-vdW-DF2, if a metal atom can join or leave the film with one halogen, as at a kink": "none"}}